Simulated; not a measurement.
{"formula": "MgSc2Se4", "space_group": "Fd-3m", "property": "electronic permittivity and Born charges", "method": {"name": "HSE06 perturbation theory, with the ions held, on the structure from r²SCAN", "program": "dft", "known_error": "In our tests of HSE06 on 19 crystals without moments, the electronic permittivity was typically 2% from the measured one, and at worst 35% too low."}, "notes": ["The indices and the reflectance, at normal incidence, hold well below the gap and above the vibrations, and the polarisability is by Clausius and Mossotti's relation.", "Tensors have x along a and y in the plane of a and b, and a Born tensor is that of the atom at its site's listed position, with a row for each direction of the field.", "The structure's stability wasn't tested in HSE06.", "The remaining notes are on the crystal's structure and ground state.", "The gap in r²SCAN is typically 20 to 30% too narrow, by our tests."], "caution": "The crystal's structure or ground state is in some doubt; see the notes after the results.", "structure": {"origin_choice": 2, "cell": {"a": 11.176}, "sites": [["Mg", "8a", 0.125, 0.125, 0.125], ["Sc", "16d", 0.5, 0.5, 0.5], ["Se", "32e", 0.2575, 0.2575, 0.2575]], "relaxed_in": "r²SCAN", "starting_structure": "a calculated one from the Materials Project"}, "values": {"electronic_permittivity": 6.15, "refractive_index": 2.48, "principal_refractive_indices": [2.481, 2.481, 2.481], "birefringence": 0.0, "reflectance_below_the_gap": 0.181, "electronic_polarisability_Å3_per_formula_unit": 26.3, "electronic_permittivity_tensor": [[6.15, 0, 0], [0, 6.15, 0], [0, 0, 6.15]], "born_charges_e": [{"site": "Mg", "mean": 2.43}, {"site": "Sc", "mean": 3.44, "tensor": [[3.44, 0.8, 0.8], [0.8, 3.44, 0.8], [0.8, 0.8, 3.44]]}, {"site": "Se", "mean": -2.33, "tensor": [[-2.33, -0.02, -0.02], [-0.02, -2.33, -0.02], [-0.02, -0.02, -2.33]]}]}, "ground_state": {"method": "r²SCAN", "program": "dft", "energy_above_hull_meV_per_atom": 0, "magnetic_order": "none"}, "notes_on_the_results": {"notes": ["The field's k-mesh was a little too coarse. So the response is corrected by two thirds of the change that r²SCAN shows from that mesh to a converged one, since HSE06's electronic permittivity changed by about that share in our tests. Uncorrected, its mean is 5.96.", "The remaining notes are on the crystal's structure and ground state.", "Learned potentials relaxed some other structures of this formula and put them higher, and DFT didn't calculate them, so one may still be lower."]}, "run_times": {"this_property": ["HSE06 single point (14 atoms, 16 k-points): 35 s on 16 vCPUs (Intel Xeon).", "HSE06 DFPT permittivity and Born charges with their ground state (14 atoms, 16 k-points): 2.0 min on 16 vCPUs (AMD EPYC).", "r²SCAN DFPT permittivity and Born charges with their ground state (14 atoms, 16 k-points): 49 s on 4 vCPUs (AMD EPYC).", "r²SCAN DFPT permittivity and Born charges with their ground state (14 atoms, 4×4×4 k-mesh, 6×6×6 k-mesh for the field's response in a reduced basis): 94 s on 16 vCPUs (AMD EPYC).", "Together these used 70 vCPU-minutes."]}}